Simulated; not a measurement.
{"formula": "ZrNiIrZn", "space_group": "I-4m2", "property": "plasma frequency and Fermi velocity", "method": {"name": "r²SCAN", "program": "The DFT code and BoltzTraP2 26.3.1", "known_error": "In our tests on 28 metals, its plasma frequencies missed the measured ones by 13% in the median and were mostly too high, most of all in the magnets Fe and FeSn, at 1.7 and 2.6 times the measured."}, "notes": ["BoltzTraP2 interpolated the bands from 301 irreducible k-points. The sums over the Fermi surface are at 300 K, without spin–orbit coupling. The plasma frequency is Drude's, unscreened. All electrons are taken to have one mean free path λ, which isn't calculated. Correlations that make electrons heavier are left out."], "values": {"plasma_frequency_eV": 4.69, "rms_fermi_velocity_1e5_m_per_s": 6.34, "resistivity_times_mean_free_path_1e-16_ohm_m2": 14.3, "lowest_plasma_frequency_eV": 2.5, "highest_plasma_frequency_eV": 7.31, "resistivity_times_mean_free_path_along_best_axis_1e-16_ohm_m2": 5.91, "resistivity_times_mean_free_path_along_worst_axis_1e-16_ohm_m2": 50.2}, "structure": {"cell": {"a": 4.088, "c": 7.114}, "sites": [["Zr", "2a", 0, 0, 0], ["Ni", "2c", 0, 0.5, 0.25], ["Ir", "2d", 0, 0.5, 0.75], ["Zn", "2b", 0, 0, 0.5]], "relaxed_in": "r²SCAN", "starting_structure": "a calculated one from the Alexandria database"}, "ground_state": {"method": "r²SCAN", "program": "dft", "energy_above_hull_meV_per_atom": 67, "magnetic_order": "none"}, "notes_on_the_results": {"notes": ["The plasma frequency is 2.50 eV in the ab plane and 7.31 along c, with a root mean square of 4.69. On their own k-mesh, these sums have 0.31 states per eV and atom at the Fermi level.", "The resistivity times λ is 50.2 × 10⁻¹⁶ Ω m² in the ab plane and 5.91 along c, with a harmonic mean of 14.3."]}, "run_times": {"this_property": ["r²SCAN single point with band energies, 3 runs (4 atoms, 800 k-points): from 12 s (bands at 163 k-points) to 16 s (bands at 320 k-points) on 4 vCPUs (AMD EPYC), summing to 41 s.", "BoltzTraP2, band interpolation and Boltzmann transport, 2 runs (4 atoms, 4 bands): 7 s (163 irreducible k-points) and 8 s (301 irreducible k-points) on 4 vCPUs (AMD EPYC).", "Together these used 3.7 vCPU-minutes."]}}